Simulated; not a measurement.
{"property": "core-level binding energies and their shifts (XPS)", "surface": "bare W(110)", "species": "H2O2 (hydrogen peroxide), adsorbed whole. 1 of its O is bonded to 1 W of the surface.", "structure_from": "r²SCAN+rVV10 in our DFT code relaxed it, after a search with a learned potential. It's the lowest structure found in which the adsorbate stays whole, but the search also met a lower product of a reaction. In that functional it lies at -1.02 eV from the clean slab and the free adsorbate.", "series": ["Core levels after adsorption of oxidants on bare W(110), changing the oxidant", "Core levels after adsorption of H2O2 on the close-packed faces of bare metals, changing the metal", "Core levels after adsorption of H2O2 on the metals, nitrides and oxides that meet in selective deposition, changing the surface"], "slab": "The slab was cut from the bulk crystal, with 4 atomic layers. The lowest 2 are held at the bulk's places. Here its cell has 64 W, 2 O and 2 H in all, on 1.13 nm², which makes 0.88 of the added species per nm².", "definition": "A binding energy is the energy that takes one electron out of that atom's core shell, with the other electrons relaxed and the nuclei held, as in the main line of an X-ray photoelectron spectrum (XPS). It counts from the Fermi level. For a shift from a gas, the clean face's work function is added. A shift is this line less the other, so that a positive one is a higher binding energy. Its initial-state part is the change in the depth of the shell's Kohn–Sham level without a hole, and its final-state part is the rest, which is negative where the hole is better screened. Satellites, multiplets and vibrations are left out.", "method": "Plane-wave PAW DFT in VASP 6.6.1, in r²SCAN, RPBE and PBEsol, all on that one structure, with a cutoff of 450 eV, real-space projectors, Gaussian smearing of 0.15 eV, a Γ-centred 3×3 mesh, and the Coulomb kernel cut off across the vacuum. The PAW files are W_sv_GW, O and H. Each energy is the difference of two self-consistent total energies, with and without the hole (ΔSCF). The hole is spherical and has no spin, and the rest of the core is frozen. The runs have no spin. The electron goes to the Fermi level. Our own classical correction, for a charge and its mirror image with the calculated dipole, takes out the repulsion of the hole's periodic images. Charges are Bader's, from critic2, and count the hole's own. They're only a rough guide to a shift, since a hole makes its atom's basin swell, and the border between two atoms of one element moves easily. So a species' gain of Bader electrons overstates what the hole draws from the slab, most of all where its atom is bonded to the surface. A bond here is a distance within about 0.4 Å of the sum of two covalent radii.", "scale": "The calculation gives only differences, so each functional is made to match one measured line of each element, which no shift depends on: O 1s at 539.9 eV in H2O gas (as given by Ozaki et al., 2016); W 4f7/2 at 31.4 eV from the Fermi level in tungsten (as given by the X-Ray Data Booklet).", "known_errors": "Our lab check was on faces of metals, clean and with atoms or small molecules. r²SCAN missed 19 measured shifts of the substrate's own top atoms by 0.07 eV on average, or 20% of their mean size (RPBE by 0.06 eV and PBEsol by 0.06 eV), and by 0.1 at most, and had the right sign in 15 of the 15 of 0.2 eV or more. It missed 34 binding energies by 0.20 eV on average, or 0.05% (RPBE by 0.26 eV and PBEsol by 0.27 eV), and by 0.7 at most. In a change of those from one species or surface to another it missed by 0.29 eV, or 23% of the changes' mean size. That met our own marks. It had no case like this one, with such a species on this sort of substrate, so these values' errors may be larger. On the molecules by which we chose the PAW files, r²SCAN's shifts differed on average from those of all-electron PySCF, whose whole core relaxes, by 0.03 eV for O (2%; 8 molecules; 0.05 eV in the final-state part alone) and 0.07 eV for W (1%; 4 molecules; 0.03 eV in the final-state part alone). In tests on Al, Cu or Ru, a line moved by 0.02 eV on average and 0.07 at most with the holes twice as far apart, at the same coverage (6 holes, in PBEsol); by 0.01 eV on average and 0.02 at most with a finer k-mesh (6 holes, in PBEsol); by 0.04 eV on average and 0.14 at most with a cutoff of 600 eV and exact projectors (6 holes, in r²SCAN). At the top of a tall species the holes' distance moved one by 0.11 eV. No thicker slab of a metal was tested. No shift of a surface species from a free molecule was checked against measurements, and such a one also has the error of the face's vacuum level. The lines are for this coverage, and include the field of the species in the other cells. In three PBEsol tests outside metals, a quarter of the coverage moved a line by 0.14 to 0.37 eV, or 14 to 27% of the species' change to the vacuum level. A line also depends on its structure: bonds 0.02 Å shorter moved one molecule's Hf 4f by 0.22 eV.", "substrate": {"about": "Its own lines are of a hole in a supercell of 64 atoms of the bulk crystal, at the slab's calculated lattice. The scales' crystals have lattices of their own, so even a pure metal's line can differ a little from the one that sets its scale.", "binding_energy_eV": {"W 4f7/2": {"r²SCAN": 31.39, "RPBE": 31.39, "PBEsol": 31.39}}, "clean_face's_work_function_eV": {"r²SCAN": 4.92, "RPBE": 4.68, "PBEsol": 4.92}, "work_function_with_the_species_in_r²SCAN_eV": 4.86}, "lines": [{"line": "O 1s", "atom": "O1", "which_is": "O in H2O2, bonded to H and O, and to W of the surface", "atoms_like_it_with_itself": 1, "bond_lengths_ang": {"H": [0.97], "O": [1.5], "surface W": [2.19]}, "height_over_the_clean_face's_outermost_heavy_atom_ang": 2.3, "binding_energy_eV": {"r²SCAN": 533.11, "RPBE": 533.02, "PBEsol": 533.12}, "shifts": [{"from": "free H2O2's O bonded to H and O", "eV": {"r²SCAN": -2.85, "RPBE": -3.14, "PBEsol": -2.93}, "initial-state_part_in_r²SCAN_eV": 2.09, "final-state_part_in_r²SCAN_eV": -4.94}], "in_r²SCAN": {"bader_charge_without_and_with_the_hole_e": [-0.77, -0.66], "species'_gain_of_bader_electrons_with_the_hole": 0.83, "correction_for_the_hole's_images_already_included_eV": 0.0}}, {"line": "O 1s", "atom": "O2", "which_is": "O in H2O2, bonded to H and O", "atoms_like_it_with_itself": 1, "bond_lengths_ang": {"H": [0.98], "O": [1.5]}, "height_over_the_clean_face's_outermost_heavy_atom_ang": 3.1, "binding_energy_eV": {"r²SCAN": 531.11, "RPBE": 531.06, "PBEsol": 531.1}, "shifts": [{"from": "free H2O2's O bonded to H and O", "eV": {"r²SCAN": -4.84, "RPBE": -5.11, "PBEsol": -4.95}, "initial-state_part_in_r²SCAN_eV": 0.78, "final-state_part_in_r²SCAN_eV": -5.62}], "in_r²SCAN": {"bader_charge_without_and_with_the_hole_e": [-0.62, -0.57], "species'_gain_of_bader_electrons_with_the_hole": 0.96, "correction_for_the_hole's_images_already_included_eV": 0.0}}, {"line": "W 4f7/2", "atom": "W3", "which_is": "surface W bonded to 10 W, and to O of the species", "atoms_like_it_with_itself": 1, "bond_lengths_ang": {"W": "2.75 to 3.18", "species O": [2.19]}, "height_over_the_clean_face's_outermost_heavy_atom_ang": 0.1, "binding_energy_eV": {"r²SCAN": 31.4, "RPBE": 31.39, "PBEsol": 31.4}, "shifts": [{"from": "the substrate's own line", "eV": {"r²SCAN": 0.01, "RPBE": 0.0, "PBEsol": 0.01}, "initial-state_part_in_r²SCAN_eV": 0.16, "final-state_part_in_r²SCAN_eV": -0.15}], "in_r²SCAN": {"bader_charge_without_and_with_the_hole_e": [0.21, -0.37], "correction_for_the_hole's_images_already_included_eV": 0.0}}], "agreement_of_the_functionals": {"shifts_whose_sign_they_agree_on": 2, "shifts_whose_sign_they_disagree_on": 0, "other_shifts_within_0.1_eV_of_zero_in_one_or_more": 1, "their_mean_span": "0.19 eV, or 7% of the shifts' mean size"}, "clean_face's_top_atoms'_binding_energies_in_r²SCAN_eV": ["W bonded to 10 W, 0.0 Å deep: 31.16", "W bonded to 14 W, 2.2 Å deep: 31.40"], "structure": {"about": "In Å, with z along the outward normal. The atoms with lines are numbered, and the rest of the species and the slab's nearest atoms follow.", "cell_ang": [[10.951, 0.0, 0.0], [-3.65, 10.325, 0.0], [0.0, 0.0, 20.0]], "atoms": ["O1 0.00 0.00 0.00", "O2 -0.36 -1.16 0.88", "W3 0.01 -0.24 -2.18", "H 0.91 0.19 0.29", "H -0.46 -1.85 0.18", "W 0.92 -2.83 -2.29", "W 0.92 1.05 -4.44", "W -0.90 2.36 -2.29", "W 2.77 -0.23 -2.30", "W -2.74 -0.25 -2.29", "W -0.90 -1.53 -4.44", "W -1.82 -2.84 -2.28", "W -1.80 1.04 -4.43", "W 1.83 -1.52 -4.44", "W 1.85 2.35 -2.28"]}, "run_times": ["the ground state of a slab in VASP, in PBEsol and then RPBE and then r²SCAN (68 atoms): 4,128 s on 16 vCPUs (AMD EPYC).", "a core hole of a slab in VASP, in PBEsol and then RPBE and then r²SCAN, 3 runs (68 atoms): 3,022 to 10,904 s each on 16 vCPUs (AMD EPYC, Intel Xeon)."]}